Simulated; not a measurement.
{"formula": "SrIrPtAl5", "space_group": "Imm2", "property": "relaxed structure and formation energy", "method": {"name": "r²SCAN", "program": "dft", "known_error": "On alloys and other crystals with few anions or none in our tests, it missed measured formation enthalpies by 0.05 eV per atom and volumes by 1.5% on average. Its competing phases and elements may have used any of our builds. Put on one zero, their energies agreed within 0.13 meV per atom in nine of ten, but about one magnetic run in fifty ended in another state."}, "notes": ["A learned potential took the relaxation's first steps, and DFT finished it. No distortion of lower symmetry was looked for, except any that an order of spins or orbitals brings, so the crystal may be unstable against one.", "The values with spin–orbit coupling rest on a further run, with no atom moved. All the others leave it out.", "The hull is built from a list of measured and predicted phases of these elements, in the same method. Most of those were relaxed by a learned potential and then loosely by DFT, which in a few left the potential's cell as it was.", "In our tests the cohesive energies of 22 transition metals missed by 0.4 eV per atom on average, and a compound carries its elements' errors in proportion.", "The states at the Fermi level are averaged over about 0.1 eV.", "A label such as Al1 counts that element's sites, in the structure's order.", "The formation energy is relative to fcc Sr (ferromagnetic in r²SCAN, unlike the real metal; the moments lower that metal by about 8 meV per Sr atom), fcc Ir, fcc Pt and fcc Al.", "Our list of phases has no other structure of this formula, so none was compared."], "values": {"formation_energy_eV_per_atom": -0.811, "energy_above_hull_meV_per_atom": 32, "cohesive_energy_eV_per_atom": 4.88, "band_gap_eV": 0.0, "states_at_fermi_level_per_eV_per_atom": 0.39, "unenhanced_sommerfeld_coefficient_mJ_per_K2_per_mol_of_atoms": 0.92, "density_g_per_cm3": 6.66, "volume_Å3_per_atom": 19.01, "magnetic_order": "none", "formation_energy_with_spin_orbit_eV_per_atom": -0.805, "band_gap_with_spin_orbit_eV": 0.0, "states_at_fermi_level_with_spin_orbit_per_eV_per_atom": 0.39, "dimensions_of_bonding": 3, "is_polar": true, "nearest_neighbours_Å": {"Ir–Al": 2.36, "Pt–Al": 2.38, "Sr–Pt": 3.36}, "neighbours": {"Sr": "2 Pt at 3.36 Å, 2 Ir at 3.40 Å, 14 Al at 3.46 to 3.70 Å and 2 Sr at 4.11 Å", "Ir": "7 Al (1 at 2.36, 2 at 2.50 and 4 at 2.57 Å) and 2 Sr at 3.40 Å", "Pt": "7 Al (1 at 2.38, 2 at 2.52 and 4 at 2.60 Å) and 2 Sr at 3.36 Å", "Al1": "1 Ir at 2.36 Å, 1 Pt at 2.38 Å (Ir–Al–Pt 180°), 8 Al (4 at 2.96 and 4 at 2.97 Å) and 2 Sr at 3.66 Å", "Al2": "1 Pt at 2.52 Å, 2 Ir at 2.57 Å, 6 Al at 2.73 to 3.27 Å and 3 Sr (2 at 3.49 and 1 at 3.68 Å)", "Al3": "1 Ir at 2.50 Å, 2 Pt at 2.60 Å, 6 Al at 2.82 to 3.27 Å and 3 Sr (2 at 3.46 and 1 at 3.70 Å)"}, "lowest_mixture_of_other_formulas": [{"formula": "Sr2Pt3Al8", "space_group": "P4_2/nmc", "share_of_atoms": 0.464, "formation_energy_eV_per_atom": -0.875, "structure_is_from": "OQMD"}, {"formula": "Sr2Ir3Al9", "space_group": "Cmcm", "share_of_atoms": 0.25, "formation_energy_eV_per_atom": -0.737, "structure_is_by_analogy": true}, {"formula": "IrAl2", "space_group": "Cmcm", "share_of_atoms": 0.214, "formation_energy_eV_per_atom": -0.881, "structure_is_by_analogy": true}, {"formula": "SrPtAl2", "space_group": "Cmcm", "share_of_atoms": 0.071, "formation_energy_eV_per_atom": -0.888, "structure_is_by_analogy": true}], "energy_above_that_mixture_meV_per_atom": 32}, "structure": {"cell": {"a": 4.109, "b": 7.325, "c": 10.104}, "sites": [["Sr", "2a", 0, 0, 0], ["Ir", "2b", 0, 0.5, 0.2317], ["Pt", "2b", 0, 0.5, 0.7628], ["Al", "2b", 0, 0.5, 0.9986], ["Al", "4d", 0, 0.1864, 0.6613], ["Al", "4d", 0, 0.1923, 0.3381]], "relaxed_in": "r²SCAN", "before_relaxation": {"source": "a calculated one from the Open Quantum Materials Database", "space_group": "Imm2", "cell": {"a": 4.093, "b": 7.381, "c": 10.181}, "sites": [["Sr", "2a", 0, 0, 0], ["Ir", "2b", 0, 0.5, 0.2323], ["Pt", "2b", 0, 0.5, 0.7614], ["Al", "2b", 0, 0.5, 0.9983], ["Al", "4d", 0, 0.1882, 0.658], ["Al", "4d", 0, 0.1937, 0.3417]]}}, "notes_on_the_results": {"notes": ["No moments survive from a start with parallel spins."]}, "run_times": {"relaxation_and_ground_state": ["The learned potential PET-MAD, first guess at the structure, which DFT may not use (8 atoms): 12 s on 4 vCPUs (AMD EPYC).", "r²SCAN single point, 4 runs (8 atoms): from 11 s (72 k-points, spin-polarised) to 21 s (576 k-points) on 4 vCPUs (AMD EPYC), summing to 61 s.", "r²SCAN relaxation (8 atoms, 288 k-points, 5 steps): 9 s on 16 vCPUs (AMD EPYC).", "r²SCAN single point with band energies (8 atoms, 288 k-points, bands at 244 k-points): 16 s on 16 vCPUs (AMD EPYC).", "r²SCAN single point with density of states (8 atoms, 135 k-points, 1,080-point k-mesh for the density of states): 23 s on 4 vCPUs (AMD EPYC).", "r²SCAN+SOC single point with density of states (8 atoms, 135 k-points, 1,080-point k-mesh for the density of states): 24 s on 16 vCPUs (AMD EPYC).", "Together these used 19 vCPU-minutes."]}}